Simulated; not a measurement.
{"formula": "Mg2Pb", "space_group": "Fm-3m", "property": "sound speeds, the Debye temperature, and rough estimates of the thermal conductivity", "method": {"name": "Christoffel's equation for sound, starting from the crystal as relaxed in PBE", "program": "dft", "run_in": "PBE", "by_quantity": ["Debye temperature, longitudinal speed of sound, transverse speed of sound: PBE, from the elastic constants"], "in_general": "The elastic constants, from strained cells in the ground state's own method, give the speeds and the Debye temperature. Cahill's model gives the conductivity of a glass, and Slack's formula a rough one for the crystal, with no scattering calculated and the anharmonicity guessed from Poisson's ratio. In our test on 51 measured crystals, with r²SCAN's elastic constants, Slack's was typically off by a factor of 2.6, either way. The ground state's own program gives the stresses. Our own scripts fit the elastic constants to them, and apply the published formulas."}, "values": {"longitudinal_sound_speed_of_a_polycrystal_in_km/s": 3.56, "shear_sound_speed_of_a_polycrystal_in_km/s": 2.1, "Debye_mean_of_the_sound_speeds_in_km/s": 2.32, "highest_sound_speed_in_any_direction_in_km/s": 3.68, "lowest_sound_speed_in_any_direction_in_km/s": 1.9, "acoustic_impedance_of_a_polycrystal_in_MRayl": 18.3, "Debye_temperature_from_the_elastic_constants_in_K": 228, "least_lattice_thermal_conductivity_at_300_K_by_Cahill's_model_in_W/(m_K)": 0.46, "lattice_thermal_conductivity_at_300_K_by_Slack's_formula_in_W/(m_K)": null}, "structure": {"cell": {"a": 6.922}, "sites": [["Mg", "8c", 0.25, 0.25, 0.25], ["Pb", "4a", 0, 0, 0]], "relaxed_in": "PBE", "starting_structure": "a measured one from the Crystallography Open Database"}, "notes_on_the_results": {"notes": ["Sound, from the elastic constants by the DFT code's PBE: in a polycrystal 3.56 km/s lengthwise and 2.10 in shear, from a bulk modulus of 35.0 GPa, a shear modulus of 22.5 GPa and a density of 5.12 g/cm³. Its acoustic impedance is 18.3 MRayl.", "The three waves' speeds in km/s are 3.41, 2.24 and 2.24 along a. Over all directions they range from 1.90 to 3.68.", "Debye temperature: 228 K, from a mean speed of 2.32 km/s, which is over the single crystal's directions and weights the slowest waves most.", "Cahill's model gives 0.46 W/(m K) at 300 K for the conductivity that its lattice would have as a glass, which is roughly the least that it could have.", "In PBE it is a metal, whose electrons carry and scatter heat, so Slack's estimate is left out."]}, "run_times": {"this_calculation": ["PBE relaxation in a fixed cell for the elastic constants, 2 runs (3 atoms, 15×15×15 k-mesh, 3 steps): 9 to 26 s each on 16 vCPUs (Intel Xeon)."]}}